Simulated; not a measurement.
{"formula": "CuMnO2", "space_group": "C2/m", "property": "relaxed structure and ground state", "method": {"name": "r²SCAN+U (U = 1.7 eV on Mn)", "program": "dft", "in_general": "The crystal is relaxed with density functional theory in a plane-wave PAW code, using r²SCAN+U, with spin. That is r²SCAN, a meta-GGA functional, with Dudarev's U of 1.4 eV on Ti, 1 eV on V, 1 eV on Cr, 1.7 eV on Mn, 2.5 eV on Fe, 2.3 eV on Co, 2.4 eV on Ni, 2.7 eV on Mo and 3 eV on W. DFT starts from a learned potential's guess (PET-MAD or PET-OMat) where that lies near the starting structure, and from the starting structure too where the guess goes far. A few collinear magnetic orders are tried wherever a moment survives, and the relaxation keeps the starting symmetry unless such an order, or an order of the orbitals, lowers it. All this is at 0 K, for perfectly ordered crystals, without zero-point energy, spin–orbit coupling or long-range dispersion forces. Each U acts on the metal's d orbitals, made orthogonal to its neighbours' orbitals. Shinagawa et al. fitted the values to oxides' enthalpies and cathodes' voltages (2026, arXiv:2611.35542), and we refitted V's and Fe's to measured enthalpies, since theirs act on other orbitals and are too strong on these. With a U the d electrons can settle in several states. So where a magnetic ion's electrons have a choice of orbitals, or a magnet has little or no gap, the DFT code searches for the lowest state within the cell. Where its orbitals have less symmetry than the crystal, the atoms are free to follow. Bonding puts some charge into orbitals that are formally empty, most often under 0.4 of an electron for each orbital and spin, but up to about 0.75 in those that point at the anions around trivalent or tetravalent Mn or Ni. So a d shell's printed occupations add up to more than its ion's count, by about 0.3 for a divalent ion in an oxide, 1 for a trivalent one, 2 for a tetravalent one, and 2 to 4.5 where it is formally empty.", "caveats": ["r²SCAN binds monovalent Cu in oxides too weakly against divalent Cu and the metal, by about 0.1 eV for each Cu atom in our test against measurement. So it makes Cu₂O unstable against CuO and Cu, though the real one is stable.", "The reference energies of O₂, F₂, Cl₂ and each metal with a U, and most values of U, were fitted to measured formation enthalpies, which may have included this crystal's."]}, "notes": ["r²SCAN binds monovalent Cu in oxides too weakly against divalent Cu and the metal, by about 0.1 eV for each Cu atom in our test against measurement. So it makes Cu₂O unstable against CuO and Cu, though the real one is stable."], "caution": "Some of these results are doubtful; see the notes after them.", "structure": {"cell": {"a": 5.618, "b": 2.895, "c": 5.869, "beta": 103.96}, "sites": [["Cu", "2a", 0, 0, 0], ["Mn", "2d", 0, 0.5, 0.5], ["O", "4i", 0.0938, 0, 0.3197]], "relaxed_in": "r²SCAN+U (U = 1.7 eV on Mn)", "starting_structure": "a calculated one from the Materials Project", "before_relaxation": {"space_group": "C2/m", "cell": {"a": 5.575, "b": 2.893, "c": 5.875, "beta": 103.97}, "sites": [["Cu", "2a", 0, 0, 0], ["Mn", "2d", 0, 0.5, 0.5], ["O", "4i", 0.095, 0, 0.32]]}}, "values": {"volume_Å3_per_atom": 11.58, "density_g_per_cm3": 5.4, "formation_energy_eV_per_atom": -1.501, "band_gap_eV": 0.75, "least_direct_gap_eV": 1.12, "magnetic_order": "antiferromagnetic", "net_spin_moment_μB_per_formula_unit": 0.0, "largest_atomic_spin_moment_μB": 3.39}, "notes_on_the_results": {"notes": ["Relaxed CuMnO₂: space group C2/m, 4 atoms in the primitive cell, 11.58 Å³ per atom, 5.40 g/cm³", "Neighbours: Cu has 2 O at 1.82 Å (180° apart) and 2 Cu at 2.89 Å. Mn has 6 O (4 at 1.94 and 2 at 2.27 Å) [MnO₆ octahedron, uneven bonds, angles 83 to 97°]. O has 1 Cu at 1.82 Å and 3 Mn (2 at 1.94 and 1 at 2.27 Å). The shortest Mn–Mn distance is 2.89 Å and Cu–Mn 3.27 Å.", "Formation energy: −1.501 eV per atom, from fcc Cu (space group Fm-3m), Mn's fitted energy and O₂'s fitted energy.", "Magnetism: antiferromagnetic, with no net moment. Spins are opposed in all of the Mn–Mn pairs at 2.89 Å and in half at 3.16 Å. The spins form alternating (110) layers, 2.6 Å apart. The moments within atomic spheres, whose radii are about 0.4 of each atom's shortest bond and so grow with it, are Mn ±3.39, O ±0.04 μB.", "This is the lowest state found from 11 collinear starts. On the structure relaxed from parallel spins, rougher runs with fewer k-points give the states these energies in meV per Mn, by the share of Mn–Mn pairs that are opposed: this order (all at 2.91 Å, all at 5.62 Å and none at 5.86 Å), −24; all at 2.91 Å, all at 5.62 Å and half at 5.86 Å, −24; all at 2.91 Å, all at 5.62 Å and all at 5.86 Å, −24; all at 2.91 Å, none at 5.62 Å and none at 5.86 Å, −22; parallel, 0. With each relaxed and with the full k-points, this state lies 26 meV per Mn below parallel spins. The list leaves out further states, from −21 up.", "This order strains the crystal by up to 0.3%, which is averaged out in the structure above.", "Occupations of the d shells' natural orbitals, out of 1 for each spin, with U = 1.7 eV on Mn: Mn, majority 1.00 × 2, 0.99, 0.98, 0.49 and minority 0.25, 0.14, 0.09, 0.07, 0.06.", "These electrons may settle in several states, and this is the lowest that a search found in this cell.", "Band gap (r²SCAN+U): 0.75 eV, indirect. The least direct gap is 1.12 eV. That is in the zone of the magnetic cell, which is twice as large as the crystal's primitive cell and folds its bands."]}, "run_times": {"this_calculation": ["r²SCAN+U single point, 21 runs (spin-polarised): from 5 s (8 atoms, 144 k-points, light settings) to 19 s (4 atoms, 960 k-points) on 4 vCPUs, summing to 2.7 min.", "r²SCAN+U single point, 4 runs (spin-polarised): from 5 s (16 atoms, 100 k-points, light settings) to 21 s (8 atoms, 420 k-points) on 16 vCPUs, summing to 53 s.", "r²SCAN+U search for the lowest filling of the orbitals, 2 runs (spin-polarised, light settings): 3 s (4 atoms, 50 k-points) and 7 s (8 atoms, 32 k-points) on 4 vCPUs.", "r²SCAN+U relaxation (4 atoms, 384 k-points, spin-polarised, 6 steps): 37 s on 4 vCPUs (AMD EPYC).", "r²SCAN+U relaxation (8 atoms, 216 k-points, spin-polarised, 7 steps): 37 s on 16 vCPUs (AMD EPYC).", "r²SCAN+U single point with band energies, 3 runs (8 atoms, 420 k-points, spin-polarised): from 15 s (bands at 53 k-points) to 27 s (bands at 747 k-points) on 16 vCPUs (AMD EPYC), summing to 62 s.", "Together these used 54 vCPU-minutes."]}}